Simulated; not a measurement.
{"series": "Ions by the loss of iPr from BH₃₋ₙ(iPr)ₙ, in the gas", "what_changes": "the number of H ligands that iPr replaces, n", "about": "These values are gathered from the members' own records, and the series may have further members that aren't given here. A pair of members is compared in the methods that have both. The methods disagree on it if two put it in opposite orders, each by more than any stated margin, and it's otherwise too close to tell if one is within that margin. Signs are counted likewise. A percentage is null where the mean size is within the margin. Agreement between methods doesn't show that they're right.", "quantities": [{"quantity": "the threshold at 0 K of dissociative attachment, with the electron on what is lost, in eV", "methods_and_checks": ["A threshold is the least energy that an electron has to bring for the parts at rest, with no barrier or resonance calculated, and a negative one means that the step gives out energy. Single points in PySCF, in a triple-zeta basis with diffuse functions (quadruple zeta for CCSD(T)), on ωB97X-D3(BJ) structures, with a shared spin–orbit shift and, unless the value is vertical, zero-point energy. A member may never have been made. Each ion has the lowest form that any start reached. Other isomers weren't searched for, and may lie lower. Thresholds of attachment aren't checked against measurements."], "members": [{"member": "e⁻ + BH2(iPr) → BH2 + iPr⁻", "ωB97M-V": 4.51, "PBE0-D3(BJ)": 4.43, "r²SCAN-D4": 4.24, "B2GP-PLYP-D3(BJ)": 4.41, "CCSD(T)": 4.4}, {"member": "e⁻ + BH(iPr)2 → BH(iPr) + iPr⁻", "ωB97M-V": 4.48, "PBE0-D3(BJ)": 4.37, "r²SCAN-D4": 4.19, "B2GP-PLYP-D3(BJ)": 4.4, "CCSD(T)": 4.4}, {"member": "e⁻ + B(iPr)3 → B(iPr)2 + iPr⁻", "ωB97M-V": 4.45, "PBE0-D3(BJ)": 4.3, "r²SCAN-D4": 4.1, "B2GP-PLYP-D3(BJ)": 4.36}], "agreement": {"margin": 0.05, "all methods": {"on_each_member's_sign": {"agree": 3, "disagree": 0}, "on_each_pair's_order": {"agree": 0, "disagree": 0, "too_close_to_tell": 3}}, "PBE0-D3(BJ) against ωB97M-V": {"on_each_member's_sign": {"agree": 3, "disagree": 0}, "on_each_pair's_order": {"agree": 1, "disagree": 0, "too_close_to_tell": 2}, "mean_difference": -0.113, "mean_absolute_difference_as_percent_of_the_mean_size": 2.5, "mean_absolute_difference_in_changes_between_members_as_percent_of_their_mean_size": null}, "r²SCAN-D4 against ωB97M-V": {"on_each_member's_sign": {"agree": 3, "disagree": 0}, "on_each_pair's_order": {"agree": 1, "disagree": 0, "too_close_to_tell": 2}, "mean_difference": -0.303, "mean_absolute_difference_as_percent_of_the_mean_size": 6.8, "mean_absolute_difference_in_changes_between_members_as_percent_of_their_mean_size": null}, "B2GP-PLYP-D3(BJ) against ωB97M-V": {"on_each_member's_sign": {"agree": 3, "disagree": 0}, "on_each_pair's_order": {"agree": 0, "disagree": 0, "too_close_to_tell": 3}, "mean_difference": -0.09, "mean_absolute_difference_as_percent_of_the_mean_size": 2.0, "mean_absolute_difference_in_changes_between_members_as_percent_of_their_mean_size": null}, "CCSD(T) against ωB97M-V": {"on_each_member's_sign": {"agree": 2, "disagree": 0}, "on_each_pair's_order": {"agree": 0, "disagree": 0, "too_close_to_tell": 1}, "mean_difference": -0.095, "mean_absolute_difference_as_percent_of_the_mean_size": 2.1, "mean_absolute_difference_in_changes_between_members_as_percent_of_their_mean_size": null}}}, {"quantity": "the threshold at 0 K of dissociative ionisation, in eV", "methods_and_checks": ["A threshold is the least energy that an electron has to bring for the parts at rest, with no barrier or resonance calculated, and a negative one means that the step gives out energy. Single points in PySCF, in a triple-zeta basis with diffuse functions (quadruple zeta for CCSD(T)), on ωB97X-D3(BJ) structures, with a shared spin–orbit shift and, unless the value is vertical, zero-point energy. A member may never have been made. Each ion has the lowest form that any start reached. Other isomers weren't searched for, and may lie lower. The check that follows covers only the members that are marked as within it. On 16 measured thresholds of dissociative ionisation (of halomethanes, three hydrides and three carbonyls), ωB97M-V is off by a mean of 0.25 eV (2.1%), which passes the limit of 3% that was set beforehand, as do its trends."], "members": [{"member": "e⁻ + BH2(iPr) → BH2⁺ + iPr + 2 e⁻", "ωB97M-V": 12.38, "PBE0-D3(BJ)": 12.45, "r²SCAN-D4": 12.36, "B2GP-PLYP-D3(BJ)": 12.27, "CCSD(T)": 12.39}, {"member": "e⁻ + BH(iPr)2 → BH(iPr)⁺ (rearranged) + iPr + 2 e⁻", "note": "BH(iPr)⁺ has 1 new B–C contact at a bonding distance (1.75 Å). So this value isn't comparable with an intact ion's.", "ωB97M-V": 10.66, "PBE0-D3(BJ)": 10.59, "r²SCAN-D4": 10.4, "B2GP-PLYP-D3(BJ)": 10.67, "CCSD(T)": 10.84}, {"member": "e⁻ + B(iPr)3 → B(iPr)2⁺ + iPr + 2 e⁻", "ωB97M-V": 9.72, "PBE0-D3(BJ)": 9.6, "r²SCAN-D4": 9.45, "B2GP-PLYP-D3(BJ)": 9.66}], "agreement": {"margin": 0.05, "all methods": {"on_each_member's_sign": {"agree": 3, "disagree": 0}, "on_each_pair's_order": {"agree": 3, "disagree": 0}}, "PBE0-D3(BJ) against ωB97M-V": {"on_each_member's_sign": {"agree": 3, "disagree": 0}, "on_each_pair's_order": {"agree": 3, "disagree": 0}, "mean_difference": -0.04, "mean_absolute_difference_as_percent_of_the_mean_size": 0.8, "mean_absolute_difference_in_changes_between_members_as_percent_of_their_mean_size": 7.1}, "r²SCAN-D4 against ωB97M-V": {"on_each_member's_sign": {"agree": 3, "disagree": 0}, "on_each_pair's_order": {"agree": 3, "disagree": 0}, "mean_difference": -0.183, "mean_absolute_difference_as_percent_of_the_mean_size": 1.7, "mean_absolute_difference_in_changes_between_members_as_percent_of_their_mean_size": 9.4}, "B2GP-PLYP-D3(BJ) against ωB97M-V": {"on_each_member's_sign": {"agree": 3, "disagree": 0}, "on_each_pair's_order": {"agree": 3, "disagree": 0}, "mean_difference": -0.0533, "mean_absolute_difference_as_percent_of_the_mean_size": 0.5, "mean_absolute_difference_in_changes_between_members_as_percent_of_their_mean_size": 4.5}, "CCSD(T) against ωB97M-V": {"on_each_member's_sign": {"agree": 2, "disagree": 0}, "on_each_pair's_order": {"agree": 1, "disagree": 0}, "mean_difference": 0.095, "mean_absolute_difference_as_percent_of_the_mean_size": 0.8, "mean_absolute_difference_in_changes_between_members_as_percent_of_their_mean_size": 9.9}}}, {"quantity": "the threshold at 0 K of dissociative attachment, with the electron on what remains, in eV", "methods_and_checks": ["A threshold is the least energy that an electron has to bring for the parts at rest, with no barrier or resonance calculated, and a negative one means that the step gives out energy. Single points in PySCF, in a triple-zeta basis with diffuse functions (quadruple zeta for CCSD(T)), on ωB97X-D3(BJ) structures, with a shared spin–orbit shift and, unless the value is vertical, zero-point energy. A member may never have been made. Each ion has the lowest form that any start reached. Other isomers weren't searched for, and may lie lower. Thresholds of attachment aren't checked against measurements."], "members": [{"member": "e⁻ + BH2(iPr) → BH2⁻ + iPr", "note": "The singlet of BH2⁻ lies too close to its triplet to be sure of its spin.", "ωB97M-V": 3.95, "PBE0-D3(BJ)": 3.62, "r²SCAN-D4": 3.33, "B2GP-PLYP-D3(BJ)": 3.92, "CCSD(T)": 3.92}, {"member": "e⁻ + BH(iPr)2 → BH(iPr)⁻ + iPr", "note": "The methods disagree on the spin of BH(iPr)⁻: the triplet is lower in PBE0-D3(BJ) and r²SCAN-D4, by up to 0.10 eV. The relaxed BH(iPr)⁻ is taken as the singlet in every method.", "ωB97M-V": 3.96, "PBE0-D3(BJ)": 3.94, "r²SCAN-D4": 3.61, "B2GP-PLYP-D3(BJ)": 4.0, "CCSD(T)": 3.91}, {"member": "e⁻ + B(iPr)3 → B(iPr)2⁻ + iPr", "ωB97M-V": 3.87, "PBE0-D3(BJ)": 3.79, "r²SCAN-D4": 3.59, "B2GP-PLYP-D3(BJ)": 3.86}], "agreement": {"margin": 0.05, "all methods": {"on_each_member's_sign": {"agree": 3, "disagree": 0}, "on_each_pair's_order": {"agree": 0, "disagree": 1, "too_close_to_tell": 2}}, "PBE0-D3(BJ) against ωB97M-V": {"on_each_member's_sign": {"agree": 3, "disagree": 0}, "on_each_pair's_order": {"agree": 1, "disagree": 1, "too_close_to_tell": 1}, "mean_difference": -0.143, "mean_absolute_difference_as_percent_of_the_mean_size": 3.7, "mean_absolute_difference_in_changes_between_members_as_percent_of_their_mean_size": 344.4}, "r²SCAN-D4 against ωB97M-V": {"on_each_member's_sign": {"agree": 3, "disagree": 0}, "on_each_pair's_order": {"agree": 0, "disagree": 1, "too_close_to_tell": 2}, "mean_difference": -0.417, "mean_absolute_difference_as_percent_of_the_mean_size": 10.6, "mean_absolute_difference_in_changes_between_members_as_percent_of_their_mean_size": 377.8}, "B2GP-PLYP-D3(BJ) against ωB97M-V": {"on_each_member's_sign": {"agree": 3, "disagree": 0}, "on_each_pair's_order": {"agree": 2, "disagree": 0, "too_close_to_tell": 1}, "mean_difference": 0.0, "mean_absolute_difference_as_percent_of_the_mean_size": 0.7, "mean_absolute_difference_in_changes_between_members_as_percent_of_their_mean_size": 77.8}, "CCSD(T) against ωB97M-V": {"on_each_member's_sign": {"agree": 2, "disagree": 0}, "on_each_pair's_order": {"agree": 0, "disagree": 0, "too_close_to_tell": 1}, "mean_difference": -0.04, "mean_absolute_difference_as_percent_of_the_mean_size": 1.0, "mean_absolute_difference_in_changes_between_members_as_percent_of_their_mean_size": null}}}]}